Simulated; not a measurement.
{"formula": "Sc2AlGeC", "space_group": "P4/mmm", "property": "relaxed structure and formation energy", "method": {"name": "r²SCAN", "program": "dft", "known_error": "On alloys and other crystals with few anions or none in our tests, it missed measured formation enthalpies by 0.05 eV per atom and volumes by 1.5% on average. Its competing phases and elements may have used any of our builds. Put on one zero, their energies agreed within 0.13 meV per atom in nine of ten, but about one magnetic run in fifty ended in another state."}, "notes": ["A learned potential took the relaxation's first steps, and DFT finished it. No distortion of lower symmetry was looked for, except any that an order of spins or orbitals brings, so the crystal may be unstable against one.", "The hull is built from a list of measured and predicted phases of these elements, in the same method. Most of those were relaxed by a learned potential and then loosely by DFT, which in a few left the potential's cell as it was.", "In our tests the cohesive energies of 22 transition metals missed by 0.4 eV per atom on average, and a compound carries its elements' errors in proportion.", "The states at the Fermi level are averaged over about 0.1 eV.", "Our list of phases has no other structure of this formula, so none was compared."], "values": {"formation_energy_eV_per_atom": -0.631, "energy_above_hull_meV_per_atom": 114, "cohesive_energy_eV_per_atom": 5.26, "band_gap_eV": 0.0, "states_at_fermi_level_per_eV_per_atom": 0.46, "unenhanced_sommerfeld_coefficient_mJ_per_K2_per_mol_of_atoms": 1.09, "density_g_per_cm3": 4.2, "volume_Å3_per_atom": 15.95, "magnetic_order": "none", "dimensions_of_bonding": 3, "is_polar": false, "nearest_neighbours_Å": {"Al–C": 1.96, "Sc–C": 2.26, "Sc–Ge": 2.99}, "neighbours": {"Sc": "2 C at 2.26 Å (180° apart), 4 Al at 2.99 Å, 4 Ge at 2.99 Å and 4 Sc at 3.19 Å", "Al": "2 C at 1.96 Å (180° apart), 8 Sc at 2.99 Å and 4 Ge at 3.19 Å", "Ge": "8 Sc at 2.99 Å and 4 Al at 3.19 Å [cuboctahedron]", "C": "2 Al at 1.96 Å (180° apart) and 4 Sc at 2.26 Å [CAl₂Sc₄ octahedron]"}, "shortest_distances_of_other_pairs_Å": {"Al–Al": 3.91, "Ge–Ge": 3.91}, "lowest_mixture_of_other_formulas": [{"formula": "Sc10Ge6C", "space_group": "P-31m", "share_of_atoms": 0.567, "formation_energy_eV_per_atom": -0.94, "structure_is_by_analogy": true}, {"formula": "ScAl3C3", "space_group": "P6_3/mmc", "share_of_atoms": 0.389, "formation_energy_eV_per_atom": -0.492, "structure_is_from": "the Materials Project"}, {"formula": "ScAl3", "space_group": "Pm-3m", "share_of_atoms": 0.044, "formation_energy_eV_per_atom": -0.481, "structure_is_from": "the Materials Project"}], "energy_above_that_mixture_meV_per_atom": 114}, "structure": {"cell": {"a": 4.515, "c": 3.912}, "sites": [["Sc", "2e", 0, 0.5, 0.5], ["Al", "1a", 0, 0, 0], ["Ge", "1c", 0.5, 0.5, 0], ["C", "1b", 0, 0, 0.5]], "relaxed_in": "r²SCAN", "before_relaxation": {"source": "a calculated one from the Alexandria database", "space_group": "P4/mmm", "cell": {"a": 4.531, "c": 3.938}, "sites": [["Sc", "2e", 0, 0.5, 0.5], ["Al", "1a", 0, 0, 0], ["Ge", "1c", 0.5, 0.5, 0], ["C", "1b", 0, 0, 0.5]]}}, "notes_on_the_results": {"notes": ["The formation energy is relative to hcp Sc (ferromagnetic in r²SCAN, unlike the real metal; the moments lower that metal by about 40 meV per Sc atom), fcc Al, diamond Ge and graphite.", "No lower state came from starting with parallel or opposed spins."]}, "run_times": {"relaxation_and_ground_state": ["The learned potential PET-MAD, first guess at the structure, which DFT may not use (5 atoms): 11 s on 4 vCPUs (Intel Xeon).", "r²SCAN single point, 11 runs: from 8 s (5 atoms, 384 k-points, light settings) to 32 s (10 atoms, 192 k-points, spin-polarised, light settings) on 4 vCPUs (Intel Xeon), summing to 3.6 min.", "r²SCAN relaxation (5 atoms, 490 k-points, 5 steps): 13 s on 4 vCPUs (Intel Xeon).", "r²SCAN single point with band energies (5 atoms, 504 k-points, bands at 258 k-points): 19 s on 4 vCPUs (Intel Xeon).", "Together these used 17 vCPU-minutes."]}}